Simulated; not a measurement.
{"formula": "CaNi2Pt3", "space_group": "P6/mmm", "property": "magnetic moments under pressure", "method": {"name": "r²SCAN, from cells of slightly less and more volume with the shape and atoms relaxed, at 0 K", "program": "dft", "known_error": "In our tests of r²SCAN on three strongly magnetic metals, the net moment's fall with pressure was within 12% of the measured one in two of them, but three times too small in YFe₂, and in 29 crystals whose d ln m/d ln V was 1 or more, another meta-GGA found no magnetic order in half, and typically differed by a factor of two in the rest."}, "notes": ["The values leave out spin–orbit coupling."], "caution": "The crystal's structure or ground state is in some doubt; see the notes after the results.", "values": {"log_moment_slope_with_log_volume": 5.69, "hydrostatic_bulk_modulus_GPa": 163}, "structure": {"cell": {"a": 5.318, "c": 4.015}, "sites": [["Ca", "1a", 0, 0, 0], ["Ni", "2c", "1/3", "2/3", 0], ["Pt", "3g", 0.5, 0, 0.5]], "relaxed_in": "r²SCAN", "starting_structure": "a calculated one from the Alexandria database"}, "ground_state": {"method": "r²SCAN", "program": "dft", "energy_above_hull_meV_per_atom": 63, "magnetic_order": "antiferromagnetic"}, "notes_on_the_results": {"notes": ["With 2% less and more volume (steps of 0.02 in ln V), and the shape and atoms relaxed, in the same magnetic order, the pressure changes by +3.44 and −3.09 GPa, which is a bulk modulus of 163 GPa. Each 1% of volume changes a by 0.35% and c by 0.29%.", "The integral of the spin density's size, which is 0.20 μB per atom, changes by −11.60% when squeezed and by +11.17% when stretched, so d ln m/d ln V is 5.69.", "The remaining notes are on the crystal's structure and ground state.", "Only some starts reach its moments, and DFT often gives such a metal moments that the real one lacks, so this one's may not be real."]}, "run_times": {"this_property": ["r²SCAN relaxation in a fixed cell, 5 runs (12 atoms, 600 k-points, spin-polarised, 1 step): 13 to 56 s each on 16 vCPUs, summing to 2.2 min."]}}